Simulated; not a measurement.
{"material": "amorphous Si₅₇B₂₃La₂₀ oxide", "family": "silicate glasses and oxynitrides", "design": {"base": "Si", "second": "La", "second_percent": 20, "third": "B", "third_percent": 23, "fourth": null, "fourth_percent": 0, "nitrogen": 0}, "nominal_atomic_percent": {"B": 8.26, "La": 7.18, "O": 64.09, "Si": 20.47}, "method": "One cell of this glass, which learned potentials quenched from the melt and DFT then relaxed. One cell's values scatter about the glass's. Springs kept the hot anions from pairing. So fast a quench leaves more disorder than a real glass has, and the composition may really crystallise or unmix. VASP then calculated the cells in r²SCAN+rVV10 at one k-point, without spin. A cell counts as relaxed if no force is over 0.15 eV/Å. A learned potential proposes how the ions follow a strain or a field, and directions in which it slides are pinned. That can leave one cell's modulus a fifth too high. The moduli are Voigt's averages, an upper bound. Neighbours are counted within 1.32 times the cation's usual distance to its three nearest anions, and their means are over the cations. The mean bond length averages each kind of bond's median. The formation energy is from the elements' crystals and molecules, whose runs had their own cutoff and k-meshes, with no correction. The electrons' responses are plain r²SCAN's. The spectrum is of independent electrons on a finer mesh, with the empty bands raised by HSE06's shift. Tauc's line is fitted where α is 30,000 to 200,000 per cm, and no gap is given where it ends well below the cells' lowest transitions. The index is at 633 nm, from ε∞ in a finite field, with that spectrum's dispersion.", "check_against_measurements": {"summary": "Against measurements on dense films and bulk glasses of oxides and oxynitrides, this method's mean error, and its root-mean-square error in a change, were: density 1% low and 5% (45 cases); Young's modulus 18% low and 21% (29 cases); index 1% high and 3% (34 cases); dielectric constant κ 3% low and 37% (76 cases); Tauc gap 13% low and 23% (31 cases, and 1 with no value). Over amorphous materials of all sorts, they were 1% high and 2% for 50 bond lengths, and 1% high and 13% for 53 coordination numbers. No formation energy or thermal conductivity was compared.", "properties": {"density": {"bar": "met", "least_change_taken_as_resolved": "12%"}, "Young's modulus": {"bar": "missed, with an error in a change of 21% (23% among films), against a bar of 11% and 64% for predicting no change", "least_change_taken_as_resolved": "26%"}, "refractive index": {"bar": "missed, with an error in a change of 4.1% among films, against a bar of 3.5% and 19% for predicting no change", "least_change_taken_as_resolved": "7%"}, "dielectric constant κ": {"bar": "missed, with an error in a change of 37% (45% among films), against a bar of 15% and 90% for predicting no change", "least_change_taken_as_resolved": "45%"}, "Tauc gap": {"bar": "missed, with an error in a change of 23%, against a bar of 9% and 39% for predicting no change", "least_change_taken_as_resolved": "26%"}, "mean bond length": {"bar": "missed, with an error in a change of 2.7% among films, against a bar of 2% and 22% for predicting no change", "least_change_taken_as_resolved": "4%"}, "mean coordination number": {"bar": "missed, with an error in a change of 13% (15% among films), against a bar of 10% and 69% for predicting no change", "least_change_taken_as_resolved": "17%"}}}, "atoms_in_the_cell": {"B": 9, "La": 7, "O": 66, "Si": 21}, "density_g_per_cm3": 3.219, "youngs_modulus_gpa": 46.154, "mean_coordination": 4.378, "mean_bond_length_angstrom": 1.87, "formation_energy_ev_per_atom": -3.037, "bulk_modulus_gpa": 39.19, "shear_modulus_gpa": 17.701, "failures": [], "structure_from_the_learned_potential": {"cubic_cell_side_angstrom": 11.196, "positions_angstrom": {"B": [[0.354, 1.611, 6.918], [6.691, 4.323, 6.766], [10.261, 0.243, 3.398], [0.953, 7.436, 1.312], [6.798, 8.458, 10.28], [4.924, 2.625, 6.861], [4.218, 5.241, 4.025], [2.923, 10.96, 9.342], [2.376, 6.371, 8.519]], "La": [[6.381, 2.593, 3.563], [2.169, 3.159, 5.014], [5.987, 0.365, 10.916], [9.641, 4.636, 5.133], [3.616, 3.007, 10.098], [10.064, 9.351, 10.926], [8.981, 6.286, 8.893]], "O": [[3.98, 1.013, 3.605], [5.387, 8.421, 2.706], [10.979, 8.62, 8.912], [4.812, 7.778, 7.0], [5.761, 5.316, 7.039], [7.414, 7.699, 7.358], [7.323, 4.718, 3.745], [2.256, 9.808, 8.979], [4.098, 7.249, 0.744], [4.386, 2.998, 7.993], [6.993, 0.697, 2.222], [10.53, 4.867, 7.937], [7.489, 5.047, 10.049], [9.298, 5.238, 2.203], [8.16, 10.801, 0.217], [7.178, 6.72, 1.856], [4.329, 5.939, 2.869], [10.653, 4.681, 11.184], [1.774, 7.36, 7.829], [7.738, 9.279, 5.351], [0.205, 0.967, 3.303], [8.469, 2.385, 4.549], [7.992, 4.516, 6.847], [4.245, 3.895, 4.027], [7.086, 4.053, 1.299], [10.353, 2.098, 6.213], [2.084, 2.166, 2.181], [1.254, 0.874, 5.893], [4.214, 1.714, 6.032], [6.228, 10.051, 7.381], [2.18, 0.966, 9.532], [5.899, 11.178, 5.034], [4.216, 1.362, 0.966], [6.353, 8.777, 0.359], [1.651, 7.215, 0.174], [1.041, 9.522, 6.692], [0.718, 8.767, 1.727], [2.839, 8.172, 2.955], [8.048, 0.534, 6.454], [2.037, 5.038, 8.328], [4.234, 11.09, 9.562], [2.57, 10.678, 2.002], [8.759, 2.846, 10.766], [0.35, 6.405, 1.97], [8.063, 8.373, 9.898], [0.182, 2.58, 9.933], [3.985, 5.951, 5.204], [9.752, 7.014, 0.148], [1.204, 9.894, 4.143], [1.163, 2.811, 7.314], [0.887, 4.852, 5.867], [7.868, 9.287, 2.388], [6.115, 2.689, 10.482], [3.291, 10.477, 5.535], [9.688, 11.025, 2.242], [9.103, 6.883, 5.428], [9.686, 0.024, 4.606], [3.316, 6.661, 9.468], [0.027, 0.765, 7.996], [5.751, 8.398, 9.383], [3.063, 4.82, 0.121], [0.363, 3.551, 3.554], [6.114, 3.091, 6.31], [11.147, 0.049, 10.585], [10.696, 2.425, 1.266], [6.413, 7.016, 5.087]], "Si": [[3.051, 6.387, 11.042], [5.228, 6.498, 6.084], [10.297, 5.846, 1.065], [0.48, 2.349, 2.512], [10.334, 3.102, 11.049], [7.667, 5.246, 2.281], [1.179, 8.855, 8.171], [1.636, 10.507, 5.604], [1.838, 9.431, 2.737], [7.031, 10.542, 6.054], [7.332, 3.69, 10.859], [0.776, 4.438, 7.438], [0.517, 1.029, 9.504], [4.15, 7.45, 2.341], [3.205, 0.974, 2.125], [9.147, 1.28, 5.503], [4.341, 0.399, 5.09], [8.126, 10.825, 1.834], [6.02, 8.493, 7.815], [6.751, 8.267, 1.849], [7.779, 7.681, 5.708]]}}, "structure_relaxed_by_dft": {"cubic_cell_side_angstrom": 11.189, "positions_angstrom": {"B": [[0.367, 1.604, 6.915], [6.691, 4.313, 6.774], [10.264, 0.24, 3.411], [0.962, 7.429, 1.296], [6.784, 8.449, 10.283], [4.919, 2.619, 6.853], [4.216, 5.232, 4.015], [2.927, 10.943, 9.331], [2.392, 6.359, 8.522]], "La": [[6.375, 2.597, 3.567], [2.16, 3.16, 4.99], [5.988, 0.378, 10.884], [9.641, 4.621, 5.138], [3.596, 3.027, 10.091], [10.048, 9.354, 10.915], [8.991, 6.291, 8.879]], "O": [[3.961, 1.011, 3.59], [5.387, 8.434, 2.719], [10.958, 8.599, 8.905], [4.784, 7.759, 7.003], [5.755, 5.306, 7.042], [7.39, 7.7, 7.356], [7.312, 4.722, 3.746], [2.245, 9.795, 8.982], [4.114, 7.257, 0.744], [4.373, 2.99, 7.984], [6.991, 0.714, 2.229], [10.542, 4.859, 7.949], [7.493, 5.067, 10.037], [9.297, 5.244, 2.205], [8.152, 10.808, 0.214], [7.181, 6.728, 1.857], [4.34, 5.952, 2.875], [10.657, 4.672, 11.182], [1.771, 7.342, 7.843], [7.723, 9.271, 5.342], [0.208, 0.977, 3.314], [8.466, 2.373, 4.554], [7.995, 4.514, 6.855], [4.239, 3.882, 4.003], [7.085, 4.067, 1.288], [10.352, 2.095, 6.223], [2.075, 2.17, 2.174], [1.262, 0.87, 5.888], [4.206, 1.724, 6.005], [6.2, 10.042, 7.363], [2.188, 0.962, 9.534], [5.9, 0.001, 5.021], [4.206, 1.35, 0.944], [6.346, 8.782, 0.367], [1.666, 7.227, 0.157], [1.045, 9.507, 6.69], [0.704, 8.756, 1.716], [2.831, 8.176, 2.943], [8.046, 0.525, 6.472], [2.056, 5.018, 8.336], [4.243, 11.076, 9.529], [2.542, 10.679, 1.987], [8.748, 2.851, 10.747], [0.389, 6.38, 1.958], [8.051, 8.35, 9.906], [0.187, 2.578, 9.929], [3.975, 5.921, 5.208], [9.779, 7.019, 0.157], [1.192, 9.893, 4.135], [1.176, 2.802, 7.311], [0.9, 4.842, 5.868], [7.867, 9.297, 2.389], [6.102, 2.709, 10.466], [3.295, 10.462, 5.522], [9.683, 11.025, 2.253], [9.094, 6.875, 5.437], [9.695, 0.016, 4.625], [3.348, 6.649, 9.458], [0.036, 0.757, 7.998], [5.736, 8.398, 9.383], [3.06, 4.829, 0.131], [0.342, 3.555, 3.55], [6.119, 3.08, 6.313], [11.151, 0.054, 10.6], [10.669, 2.411, 1.266], [6.399, 7.003, 5.088]], "Si": [[3.067, 6.398, 11.034], [5.212, 6.483, 6.084], [10.311, 5.838, 1.071], [0.467, 2.352, 2.508], [10.322, 3.097, 11.04], [7.664, 5.251, 2.282], [1.173, 8.84, 8.17], [1.635, 10.491, 5.598], [1.818, 9.427, 2.726], [7.021, 10.538, 6.046], [7.326, 3.707, 10.845], [0.791, 4.426, 7.442], [0.527, 1.024, 9.507], [4.152, 7.461, 2.344], [3.193, 0.975, 2.11], [9.146, 1.273, 5.515], [4.333, 0.401, 5.074], [8.124, 10.835, 1.833], [5.989, 8.487, 7.811], [6.75, 8.275, 1.857], [7.767, 7.674, 5.708]]}}, "run_times": ["melt and quench on the learned potential PET-MAD-S 1.6 (with VASP's single points, to correct its pressure), 6 runs (103 atoms): 3,793 to 8,701 s each on 4 vCPUs (AMD EPYC, Intel Xeon).", "r²SCAN+rVV10 relaxation in VASP, 6 runs (103 atoms): 337 to 1,125 s each on 16 vCPUs (AMD EPYC, Intel Xeon).", "r²SCAN response to a field in VASP, 4 runs (103 atoms): 2,185 to 2,773 s each on 16 vCPUs (AMD EPYC).", "r²SCAN response to a field in VASP (again, by damped steps, as the Born charges had missed their sum rule), 2 runs (103 atoms): 2,764 to 8,833 s each on 16 vCPUs (AMD EPYC).", "r²SCAN+rVV10 force constants in VASP, 4 runs (103 atoms): 484 to 867 s each on 16 vCPUs (AMD EPYC, Intel Xeon).", "r²SCAN+rVV10 elastic constants in VASP, 6 runs (103 atoms): 901 to 2,126 s each on 16 vCPUs (AMD EPYC).", "HSE06 levels in VASP, 4 runs (103 atoms): 226 to 323 s each on 16 vCPUs (AMD EPYC).", "r²SCAN optical spectrum in VASP, 4 runs (103 atoms): 789 to 1,058 s each on 16 vCPUs (AMD EPYC)."]}